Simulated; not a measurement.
{"formula": "Pu2TeF4", "space_group": "R-3m", "property": "altermagnetism and spin splitting", "method": {"name": "r²SCAN+U (U = 1 eV on Pu)", "program": "dft", "known_error": "Its classing of a given order agreed with a second analysis for all 137 antiferromagnets in our tests, so it is as sure as the calculated order and structure."}, "notes": ["These values belong to the calculated collinear order, which may well not be the real one, and another order would have others.", "The values leave out spin–orbit coupling.", "The remaining notes are on the crystal's structure and ground state.", "The moments on plutonium are the spins alone, without the orbital moment, which opposes the spin and is usually as large or larger. The real moments on plutonium, and their order, may be quite different, or they may vanish. With five 5f electrons plutonium's real moment is about 1 μB at most, and with six it is zero, so a larger spin here doesn't mean a larger real moment.", "r²SCAN+U can choose the wrong magnetic order, or give one to a crystal that really has none."], "caution": "The crystal's structure or ground state is in some doubt; see the notes after the results.", "structure": {"cell": {"a": 4.168, "c": 24.002}, "sites": [["Pu", "6c", 0, 0, 0.2386], ["Te", "3a", 0, 0, 0], ["F", "6c", 0, 0, 0.1398], ["F", "6c", 0, 0, 0.4364]], "relaxed_in": "r²SCAN+U (U = 1 eV on Pu)", "starting_structure": "a calculated one from the Alexandria database"}, "values": {"is_altermagnet": false, "largest_spin_moment_within_a_sphere_μB": 4.47}, "ground_state": {"method": "r²SCAN+U", "program": "dft", "energy_above_hull_meV_per_atom": 8, "magnetic_order": "antiferromagnetic", "kind_of_order_is_decided_in_this_method": false}, "notes_on_the_results": {"notes": ["In the calculated order, spins are parallel out to 4.21 Å, and opposed in all of the Pu–Pu pairs at 5.14 Å and in none at 5.92 Å. The real crystal's pattern can be another.", "It isn't an altermagnet, since a translation takes one spin's atoms to the other's, which makes the two spins' bands the same at every k-point. None of the orders that were searched is one.", "The remaining notes are on the crystal's structure and ground state.", "The magnetic order is undecided, since the lowest states are too close to rank with confidence.", "The gap depends on the order: in r²SCAN+U and on the same k-points, another state, with a net moment of 10.0 μB per formula unit, has a gap that is 0.38 eV narrower."]}}